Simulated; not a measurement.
{"formula": "Pd8Bi2Se", "space_group": "C2/m", "property": "electric field gradients and quadrupole couplings", "method": {"name": "r²SCAN", "program": "dft", "known_error": "In our tests on 74 crystals, 83 quadrupole couplings of various elements lay typically 10% from the measured ones, and within 25% four times in five, though small ones can be far off."}, "notes": ["The gradients are for atoms at rest. Vzz is the tensor's principal value of largest size. A coupling is the size of eQVzz/h, for the isotope's tabulated quadrupole moment Q (Stone, IAEA, INDC(NDS)-0833, 2021, and for Bi arXiv:2503.19488). A site's number counts its element's sites in the structure's order. The gradients are calculated with harder PAW data than usual, which can change the gradients at elements other than Bi by about a tenth.", "Spin–orbit coupling is left out, which can move the gradients at and beside Bi. In our tests it moved some heavy elements' by next to nothing, and Bi's in Bi₂Se₃ by over half."], "caution": "Some of these results are doubtful; see the notes after them.", "values": {"sites": {"Pd1": {"Vzz_1e21_V_per_m2": null}, "Pd2": {"Vzz_1e21_V_per_m2": null}, "Pd3": {"Vzz_1e21_V_per_m2": null}, "Pd4": {"Vzz_1e21_V_per_m2": null}, "Bi": {"Vzz_1e21_V_per_m2": -14.8, "asymmetry": 0.36, "Vzz_axis": "towards a neighbouring Pd", "isotope": "209Bi", "quadrupole_coupling_size_MHz": 151, "highest_NQR_line_MHz": 24.8}, "Se": {"Vzz_1e21_V_per_m2": -4.41, "asymmetry": 0.54}}}, "structure": {"cell": {"a": 14.985, "b": 4.501, "c": 5.746, "beta": 101.18}, "sites": [["Pd", "4i", 0.0852, 0, 0.4202], ["Pd", "4i", 0.1546, 0, 0.9114], ["Pd", "4i", 0.333, 0, 0.7966], ["Pd", "4i", 0.4777, 0, 0.2403], ["Bi", "4i", 0.3, 0, 0.3179], ["Se", "2a", 0, 0, 0]], "relaxed_in": "r²SCAN", "starting_structure": "a calculated one from the Alexandria database"}, "ground_state": {"method": "r²SCAN", "program": "dft", "energy_above_hull_meV_per_atom": 58, "magnetic_order": "none"}, "notes_on_the_results": {"notes": ["In 10²¹ V/m², Vzz comes out as +4.94 (asymmetry 0.17) at Pd1, +1.96 (asymmetry 0.26) at Pd2, +2.59 (asymmetry 0.30) at Pd3 and +4.08 (asymmetry 0.94) at Pd4. That isn't given as a value, since it's what is left of large parts that cancel, on which our codes have disagreed.", "By Löwdin's projections, Bi's p orbital along the axis of Vzz holds 1.06 electrons, and the two across it 1.02 each on average. These counts move charge from anions to cations, so they compare only between sites with like neighbours, and to about 0.03 electron. In our tests an imbalance of under 0.2 electron followed the gradient poorly.", "At Se, a coarser mesh of k-points may change the gradient by up to a quarter, or by 0.04 × 10²¹ V/m² where it is small.", "Where the asymmetry is near 1, Vzz's sign and axis say little."]}, "run_times": {"this_property": ["r²SCAN single point with electric field gradients, 2 runs (11 atoms, 800 eV cutoff): 55 s (540 k-points) and 2.6 min (1,152 k-points) on 16 vCPUs (Intel Xeon).", "r²SCAN single point (11 atoms, 540 k-points): 25 s on 16 vCPUs (Intel Xeon).", "Together these used 63 vCPU-minutes."]}}